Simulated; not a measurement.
{"formula": "Fe3Ga4", "space_group": "C2/m", "property": "orbital make-up of the electronic states", "method": {"name": "r²SCAN, with Löwdin's projections of the states", "program": "our DFT code", "known_error": "In our tests on 61 crystals, our DFT code and VASP agreed within 0.05 eV on a centre and 1 point on a share nine times in ten, but another choice of orbitals often changes a share by 10 to 60% of itself, and typically moves a centre by 0.1 eV, or by 0.3 for an early metal's d and 0.7 for a metal's p."}, "notes": ["Our DFT code projects the states on free atoms' orbitals, made orthogonal by Löwdin's method, and our own script averages over energy, so counts and shares are approximate.", "A shell's centre is the mean energy of the middle 80% of its filled states, over all its element's atoms, and its marks are the means around their 10% and 90% points. Its count includes its share of the bonds, so a formally empty shell has one too.", "Energies are from the Fermi level, and states are counted down to −12 eV, or −17 for Ga 4s and Ga 4p. A shell may have gaps between its marks, so its centre is a mean and needn't be a level. Weight in a distant band can pull a mark far out, and the centre too.", "Densities of states are of both spins, and are converged to about 5%, except beside narrow peaks and in dips. Those at the Fermi level are averaged over about 0.1 eV, so beside a steep edge they take in its tail.", "The rest of the states lies in shells that aren't named, such as most elements' outer s, or in no orbital, as between the atoms. Most metals' empty p shells aren't projected on, so their neighbours' counts and shares take in part of that weight.", "The remaining notes are on the crystal's structure and ground state.", "r²SCAN can give a metal moments that are too large, or that the real one lacks, and can choose the wrong order."], "values": {"filled_shells": {"Fe 3d": {"electrons_per_atom": 6.8, "centre_eV": -2.62, "lower_mark_eV": -4.5, "upper_mark_eV": -0.9}, "Ga 4s": {"electrons_per_atom": 1.1, "centre_eV": -6.79, "lower_mark_eV": -10.3, "upper_mark_eV": -2.5}, "Ga 4p": {"electrons_per_atom": 2.3, "centre_eV": -4.11, "lower_mark_eV": -8.9, "upper_mark_eV": -1.0}}, "states_at_the_fermi_level_per_eV_per_atom": 0.35, "mean_states_per_eV_per_atom_in_ranges_from_the_fermi_level": {"−1.5 to 0 eV": 0.6, "−0.3 to 0 eV": 0.42, "0 to 0.3 eV": 0.31, "0 to 1.5 eV": 0.6}, "shares_at_the_fermi_level_percent": {"Fe 3d": 65, "Ga 4p": 25, "Ga 4s": 5, "the rest": 4}, "states_at_the_fermi_level_per_eV_per_atom_of_its_element": {"Fe 3d": 0.54, "Ga 4s": 0.029, "Ga 4p": 0.16}}, "structure": {"cell": {"a": 10.075, "b": 7.624, "c": 7.806, "beta": 106.38}, "sites": [["Fe", "2a", 0, 0, 0], ["Fe", "4i", 0.2212, 0, 0.6398], ["Fe", "4i", 0.4914, 0, 0.3056], ["Fe", "8j", 0.136, 0.2019, 0.8473], ["Ga", "4i", 0.0406, 0, 0.3476], ["Ga", "4i", 0.2664, 0, 0.0807], ["Ga", "8j", 0.1086, 0.2965, 0.1514], ["Ga", "8j", 0.1467, 0.3159, 0.5465]], "relaxed_in": "r²SCAN", "starting_structure": "a measured one from the Crystallography Open Database"}, "ground_state": {"method": "r²SCAN", "program": "our DFT code", "energy_above_hull_meV_per_atom": 0, "magnetic_order": "antiferromagnetic"}, "notes_on_the_results": {"notes": ["Within 1.5 eV of the Fermi level the density of states, per eV and atom and averaged over about 0.1 eV, is highest (1.06) at the lower end of that range. Within 1.5 eV of the Fermi level it is lowest (0.31) at +0.15 eV."]}, "run_times": {"this_property": ["Our DFT code, r²SCAN single point with density of states (42 atoms, 6×6×6 k-mesh, 11×11×11 k-mesh for the density of states, spin-polarised): 16 min on 16 vCPUs (AMD EPYC)."]}}